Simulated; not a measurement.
{"formula": "Zr2MnPt3Si4", "space_group": "P-4m2", "property": "altermagnetism and spin splitting", "method": {"name": "r²SCAN", "program": "dft", "known_error": "Its classing of a given order agreed with a second analysis for all 137 antiferromagnets in our tests, so it is as sure as the calculated order and structure."}, "notes": ["In the calculated order, spins are opposed in half of the Mn–Mn pairs at 3.83 Å and in all at 5.42 Å. The real crystal's pattern can be another.", "The values leave out spin–orbit coupling.", "The remaining notes are on the crystal's structure and ground state.", "r²SCAN can give a metal moments that are too large, or that the real one lacks, and can choose the wrong order."], "caution": "The crystal's structure or ground state is in some doubt; see the notes after the results.", "structure": {"cell": {"a": 3.832, "c": 10.807}, "sites": [["Zr", "2g", 0, 0.5, 0.2244], ["Mn", "1a", 0, 0, 0], ["Pt", "1b", 0.5, 0.5, 0], ["Pt", "2g", 0, 0.5, 0.6376], ["Si", "1c", 0.5, 0.5, 0.5], ["Si", "1d", 0, 0, 0.5], ["Si", "2g", 0, 0.5, 0.8563]], "relaxed_in": "r²SCAN", "starting_structure": "a calculated one from the Alexandria database"}, "values": {"is_altermagnet": false, "largest_spin_moment_within_a_sphere_μB": 3.02}, "ground_state": {"method": "r²SCAN", "program": "dft", "energy_above_hull_meV_per_atom": 32, "magnetic_order": "antiferromagnetic"}, "notes_on_the_results": {"notes": ["It isn't an altermagnet, since a translation takes one spin's atoms to the other's, which makes the two spins' bands the same at every k-point. None of the orders that were searched is one.", "The remaining notes are on the crystal's structure and ground state.", "In its magnetic order, a distortion shifts atoms by up to 0.02 Å, which is averaged out in the structure that is given."]}}